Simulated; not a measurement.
{"formula": "Mo6RuGa", "space_group": "Pm-3", "property": "Bader charges", "method": {"name": "r²SCAN, with Bader's analysis of the density", "program": "our DFT code", "known_error": "In our tests on over 100 crystals, our DFT code's and VASP's mean charges of an element differed by 0.01 e in the median, and by about 0.3 e at most, in perchlorates, where our DFT code's match a calculation with all the electrons."}, "notes": ["A Bader charge is not an oxidation state: in a salt it's usually smaller, and in an alloy it also counts how the atoms share the space.", "Our own script averages the atoms' charges, and gives any maximum of the density on a bond between two like atoms of a non-metal or metalloid to those atoms.", "Electrons between the atoms, as in an electride, count as an atom's unless the density has a maximum there.", "The remaining notes are on the crystal's structure and ground state.", "r²SCAN can give a metal moments that are too large, or that the real one lacks, and can choose the wrong order."], "caution": "The crystal's structure or ground state is in some doubt; see the notes after the results.", "values": {"mean_charges_e": {"Mo": 0.2, "Ru": -0.94, "Ga": -0.28}, "mean_basin_volumes_Å3": {"Mo": 15.2, "Ru": 16.9, "Ga": 13.7}}, "structure": {"cell": {"a": 4.954}, "sites": [["Mo", "6f", 0.2514, 0, 0.5], ["Ru", "1a", 0, 0, 0], ["Ga", "1b", 0.5, 0.5, 0.5]], "relaxed_in": "r²SCAN", "starting_structure": "a calculated one, made by putting other elements into a structure from the Materials Project or the Crystallography Open Database and relaxing it with the learned potential PET-OMat"}, "ground_state": {"method": "r²SCAN", "program": "our DFT code", "energy_above_hull_meV_per_atom": 80, "magnetic_order": "ferromagnetic"}, "notes_on_the_results": {"notes": ["The remaining notes are on the crystal's structure and ground state.", "The ground state leaves out spin–orbit coupling, which is strong on Ru, and can change or remove the moments, and with them the order and any gap."]}, "run_times": {"this_property": ["Our DFT code, r²SCAN single point with Bader charges (8 atoms, 686 k-points, spin-polarised): 40 s on 4 vCPUs (AMD EPYC)."]}}